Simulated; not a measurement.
{"formula": "MoRhPt", "space_group": "I4mm", "property": "optical response and colour of a metal", "method": {"name": "r²SCAN", "program": "dft", "known_error": "In our tests on 21 metals, its reflectance near 633 nm missed the measured one by 4 percentage points in the median, but by 19 to 28 in copper, TiN and AuAl₂, and in an earlier test by 38 in VN."}, "notes": ["The spectrum is that of independent particles, without local fields or spin–orbit coupling. The free electrons' damping isn't calculated, but taken as 0.1 eV. The transitions between bands are smeared by 0.1 eV, and their lifetimes, which would smooth peaks and dips, are left out.", "A reflectance is a flat surface's at normal incidence, and the colour is that of its mirror reflection in daylight. They and ε are means over polarisations. The film is free-standing and has that mean ε, and the sunlight is AM1.5G. The sphere is far smaller than the wavelength, and a value for a range is a mean over photon energy.", "The lowest plasmon is taken as the first energy at which ε₁ rises through zero with an ε₂ under 2, or under 5 if that zero is sharp."], "caution": "The crystal's structure or ground state is in some doubt; see the notes after the results.", "structure": {"cell": {"a": 2.743, "c": 11.748}, "sites": [["Mo", "2a", 0, 0, 0], ["Rh", "2a", 0, 0, 0.3446], ["Pt", "2a", 0, 0, 0.6674]], "relaxed_in": "r²SCAN", "starting_structure": "a calculated one from the Alexandria database"}, "values": {"unscreened_plasma_energy_of_free_electrons_eV": 6.85, "least_unscreened_plasma_energy_over_polarisations_eV": 4.3, "polarisation_of_plasmon_and_onset": "across c", "lowest_plasmon_eV": null, "interband_onset_eV": null, "reflectance_percent": {"450 nm": 67, "550 nm": 70, "633 nm": 70, "650 nm": 71}, "permittivity_at_633_nm": {"ε1": -13, "ε2": 36}, "interband_ε2": {"0.5 eV": 69, "0.75 eV": 82, "1 eV": 73, "1.25 eV": 58, "1.5 eV": 56, "2 eV": 35, "3 eV": 22, "5 eV": 7.6}, "plasmonic_quality_−ε1/ε2_at_633_nm": 0.37, "colour_CIELAB": {"L*": 87, "a*": -1, "b*": 2, "C*": 2}, "sunlight_absorbed_by_an_opaque_piece_percent": 27, "daylight_through_a_10_nm_film_percent": 11, "width_of_hyperbolic_range_eV": 0.0, "absorption_of_a_small_sphere_in_water_um2_per_um3": {"400 to 700 nm": 8.5, "700 to 1350 nm": 2.2}, "mean_interband_ε2_from_800_to_2500_nm": 69}, "ground_state": {"method": "r²SCAN", "program": "dft", "energy_above_hull_meV_per_atom": 44, "magnetic_order": "none"}, "notes_on_the_results": {"notes": ["The free electrons' plasma energy is 6.85 eV (7.8 across c and 4.3 along c). The plasmon is given for light polarised across c, where the crystal conducts best. That polarisation's ε₁ first rises through zero at 11.79 eV, but with an ε₂ of 2.1 that is too damped to count as a plasmon. With such a loss a zero counts only if its width is under a fifth of its energy, and this one's width is 4.46 eV. That polarisation has no plasmon up to 24 eV.", "Up to 8 eV, the mean ε₂ of the transitions between bands has a local peak of 84 at 0.8 eV. For light polarised across c, the ε₂ of the transitions between bands is already over 1 at 0.3 eV, the lowest energy that is looked at, so no onset is given.", "At 633 nm, depending on the polarisation, it reflects 71% across c and 67% along c, a contrast of 3 points by the unrounded values.", "The absorption of a small sphere of it in water has no strong, clear peak between 0.5 and 5 eV, but rises to 52 μm² per μm³ by 5 eV. The sphere's plasmon needs ε₁ near −3.5 and a small ε₂.", "From 0.47 eV to 1.37 eV, ε₁ is negative for one polarisation and positive for another. But to count as hyperbolic it has to be larger in size than ε₂ in both, and no such range is 0.05 eV wide. Within that stretch it comes nearest at 0.68 eV, where ε is −75 + 93i across c and 31 + 93i along c.", "The remaining notes are on the crystal's structure and ground state.", "Another structure of this formula, one from Alexandria in space group Imm2, lies 43 meV per atom below the crystal."]}, "run_times": {"this_property": ["r²SCAN single point with independent-particle optics (3 atoms, 1,600 k-points, 56 bands, k·p interpolation between the k-points): 33 s on 4 vCPUs (AMD EPYC)."]}}